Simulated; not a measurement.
{"material": "amorphous Ge₀.₉Ta₀.₁O₂.₀₅ on 4H-SiC", "family": "amorphous insulators on GaN and silicon carbide", "design": {"channel": "4H-SiC", "host": "Ge", "guest": "Ta", "share": 0.1, "nitrogen": 0}, "what": "one periodic stack of amorphous Ge₀.₉Ta₀.₁O₂.₀₅ and 4H-SiC(0001), with two interfaces", "formula": "Ta4C120Ge32H24O86Si120", "method": "Quenched from the melt with the learned potential PET-MAD, and partly relaxed in r²SCAN with the channel's inner planes held. The barriers use this stack's line-up, HSE06 edges for the channel, and dielectric-dependent PBE0 edges for the vibrating glass. The channel is two mirrored halves, whose backs are capped with hydrogen and face each other across a gap.", "check_against_measurements": {"summary": "Barriers for holes were compared with 18 photoemission values from three groups, mostly of simple oxides on GaN. A change of insulator within one group's values was 0.63 eV off, against 1.03 eV for predicting no change, but among the metal oxides alone it was hardly better than predicting no change. Barriers for electrons failed the same check (1.6 eV off, no better than no change), and oxynitrides, the interface's own dipole and the other properties are unchecked.", "properties": {"barrier for holes": {"bar": "missed, with an error in a change of 0.63 eV, where 0.5 was allowed and predicting no change gives 1.03", "least_change_taken_as_resolved": "0.65 eV"}}, "failed": {"barrier for electrons": "an error in a change of 1.63 eV, against a bar of 0.50 and 1.60 for predicting no change"}}, "known_limit": "Against 12 measured cases on GaN and SiC, ten of this method's conduction edges were within about 0.8 eV, as often high as low. MgO's was about 3 eV too low, and that of an oxide of Al and Ti 1.5 eV too high. So a change in the barrier for electrons between insulators was no better than predicting none.", "caveats": ["By our own rule, a cell is partly crystallised if its cations' strongest Bragg peak is over half a perfect crystal's. Glassy ones have 0.15 to 0.4 of it, and some lie between.", "The hybrid's gaps of these glasses can miss those of real films by about 2 eV either way. Silica's is 9.9 eV against a measured 8.9 (Afanas'ev and Stesmans, 2000), and MgO's barriers on GaN are 2.3 eV for holes and 0.1 for electrons, against a measured 1.2 and 2.8 (Supardan and colleagues, 2019)."], "quench_ps": 14.1, "partly_crystallised": false, "strongest_bragg_peak_of_the_cations": 0.181, "barriers_ev": {"electrons": 0.39, "holes": 3.108}, "r2scan_gap_at_one_k_point_ev": 1.871, "largest_force_left_ev_angstrom": 0.078, "structure_from_learned_potential": {"lattice_angstrom": [[9.228, 5.328, 0.0], [-9.228, 5.328, 0.0], [0.0, 0.0, 47.929]], "sites_fractional": [["Si", 0.0004, 0.504, 0.5714], ["Si", 0.1707, 0.8439, 0.5726], ["Si", 0.0063, 0.006, 0.5722], ["Si", 0.1713, 0.336, 0.5694], ["Si", 0.3264, 0.663, 0.5738], ["Si", 0.3346, 0.1704, 0.5682], ["Si", 0.5044, 0.5077, 0.572], ["Si", 0.6685, 0.8386, 0.5698], ["Si", 0.5029, 0.002, 0.5709], ["Si", 0.6652, 0.3323, 0.573], ["Si", 0.8342, 0.6721, 0.5717], ["Si", 0.8451, 0.1715, 0.5735], ["C", 0.167, 0.6729, 0.5594], ["C", 0.3374, 0.004, 0.5574], ["C", 0.168, 0.1681, 0.5568], ["C", 0.3372, 0.5046, 0.5586], ["C", 0.4963, 0.8318, 0.5595], ["C", 0.5033, 0.339, 0.5588], ["C", 0.6689, 0.6709, 0.5576], ["C", 0.8387, 0.0045, 0.5588], ["C", 0.6737, 0.1697, 0.5599], ["C", 0.8309, 0.5012, 0.56], ["C", 0.002, 0.8375, 0.5591], ["C", 0.0035, 0.3382, 0.5582], ["Si", 0.1671, 0.6681, 0.5198], ["Si", 0.3337, 0.9999, 0.5187], ["Si", 0.1663, 0.1663, 0.5183], ["Si", 0.3344, 0.5014, 0.5193], ["Si", 0.4983, 0.8324, 0.5196], ["Si", 0.5011, 0.3348, 0.5192], ["Si", 0.667, 0.6671, 0.5189], ["Si", 0.8347, 0.0011, 0.5194], ["Si", 0.6686, 0.1675, 0.5198], ["Si", 0.8324, 0.4998, 0.5198], ["Si", 0.0002, 0.8341, 0.5195], ["Si", 0.9999, 0.3339, 0.5192], ["C", 0.1667, 0.5, 0.5062], ["C", 0.3333, 0.8333, 0.5062], ["C", 0.1667, 1.0, 0.5062], ["C", 0.3333, 0.3333, 0.5062], ["C", 0.5, 0.6667, 0.5062], ["C", 0.5, 0.1667, 0.5062], ["C", 0.6667, 0.5, 0.5062], ["C", 0.8333, 0.8333, 0.5062], ["C", 0.6667, 1.0, 0.5062], ["C", 0.8333, 0.3333, 0.5062], ["C", 0.0, 0.6667, 0.5062], ["C", 0.0, 0.1667, 0.5062], ["Si", 0.1667, 0.5, 0.4667], ["Si", 0.3333, 0.8333, 0.4667], ["Si", 0.1667, 1.0, 0.4667], ["Si", 0.3333, 0.3333, 0.4667], ["Si", 0.5, 0.6667, 0.4667], ["Si", 0.5, 0.1667, 0.4667], ["Si", 0.6667, 0.5, 0.4667], ["Si", 0.8333, 0.8333, 0.4667], ["Si", 0.6667, 1.0, 0.4667], ["Si", 0.8333, 0.3333, 0.4667], ["Si", 0.0, 0.6667, 0.4667], ["Si", 0.0, 0.1667, 0.4667], ["C", 0.1667, 0.6667, 0.4535], ["C", 0.3333, 0.0, 0.4535], ["C", 0.1667, 0.1667, 0.4535], ["C", 0.3333, 0.5, 0.4535], ["C", 0.5, 0.8333, 0.4535], ["C", 0.5, 0.3333, 0.4535], ["C", 0.6667, 0.6667, 0.4535], ["C", 0.8333, 0.0, 0.4535], ["C", 0.6667, 0.1667, 0.4535], ["C", 0.8333, 0.5, 0.4535], ["C", 0.0, 0.8333, 0.4535], ["C", 0.0, 0.3333, 0.4535], ["Si", 0.1667, 0.6667, 0.4142], ["Si", 0.3333, 0.0, 0.4142], ["Si", 0.1667, 0.1667, 0.4142], ["Si", 0.3333, 0.5, 0.4142], ["Si", 0.5, 0.8333, 0.4142], ["Si", 0.5, 0.3333, 0.4142], ["Si", 0.6667, 0.6667, 0.4142], ["Si", 0.8333, 0.0, 0.4142], ["Si", 0.6667, 0.1667, 0.4142], ["Si", 0.8333, 0.5, 0.4142], ["Si", 0.0, 0.8333, 0.4142], ["Si", 0.0, 0.3333, 0.4142], ["C", 1.0, 0.5, 0.4011], ["C", 0.1667, 0.8333, 0.4011], ["C", 0.0, 0.0, 0.4011], ["C", 0.1667, 0.3333, 0.4011], ["C", 0.3333, 0.6667, 0.4011], ["C", 0.3333, 0.1667, 0.4011], ["C", 0.5, 0.5, 0.4011], ["C", 0.6667, 0.8333, 0.4011], ["C", 0.5, 1.0, 0.4011], ["C", 0.6667, 0.3333, 0.4011], ["C", 0.8333, 0.6667, 0.4011], ["C", 0.8333, 0.1667, 0.4011], ["Si", 1.0, 0.5, 0.3616], ["Si", 0.1667, 0.8333, 0.3616], ["Si", 0.0, 0.0, 0.3616], ["Si", 0.1667, 0.3333, 0.3616], ["Si", 0.3333, 0.6667, 0.3616], ["Si", 0.3333, 0.1667, 0.3616], ["Si", 0.5, 0.5, 0.3616], ["Si", 0.6667, 0.8333, 0.3616], ["Si", 0.5, 1.0, 0.3616], ["Si", 0.6667, 0.3333, 0.3616], ["Si", 0.8333, 0.6667, 0.3616], ["Si", 0.8333, 0.1667, 0.3616], ["C", 0.1667, 0.6667, 0.3485], ["C", 0.3333, 0.0, 0.3485], ["C", 0.1667, 0.1667, 0.3485], ["C", 0.3333, 0.5, 0.3485], ["C", 0.5, 0.8333, 0.3485], ["C", 0.5, 0.3333, 0.3485], ["C", 0.6667, 0.6667, 0.3485], ["C", 0.8333, 0.0, 0.3485], ["C", 0.6667, 0.1667, 0.3485], ["C", 0.8333, 0.5, 0.3485], ["C", 0.0, 0.8333, 0.3485], ["C", 0.0, 0.3333, 0.3485], ["H", 0.1667, 0.6667, 0.3262], ["H", 0.3333, 0.0, 0.3262], ["H", 0.1667, 0.1667, 0.3262], ["H", 0.3333, 0.5, 0.3262], ["H", 0.5, 0.8333, 0.3262], ["H", 0.5, 0.3333, 0.3262], ["H", 0.6667, 0.6667, 0.3262], ["H", 0.8333, 0.0, 0.3262], ["H", 0.6667, 0.1667, 0.3262], ["H", 0.8333, 0.5, 0.3262], ["H", 0.0, 0.8333, 0.3262], ["H", 0.0, 0.3333, 0.3262], ["Si", 0.9972, 0.5017, 0.0005], ["Si", 0.1644, 0.8334, 0.9983], ["Si", 0.0016, 0.0053, 0.9993], ["Si", 0.1648, 0.3361, 0.0014], ["Si", 0.3298, 0.6667, 0.9999], ["Si", 0.3281, 0.1715, 0.9995], ["Si", 0.4979, 0.5018, 0.0001], ["Si", 0.6638, 0.8377, 0.0003], ["Si", 0.4984, 0.0036, 0.9998], ["Si", 0.6616, 0.3369, 0.9987], ["Si", 0.8318, 0.6747, 0.999], ["Si", 0.8326, 0.1701, 0.0008], ["C", 0.1646, 0.6687, 0.0132], ["C", 0.3305, 0.003, 0.0116], ["C", 0.1643, 0.1697, 0.0137], ["C", 0.3326, 0.5022, 0.0136], ["C", 0.4957, 0.8349, 0.0131], ["C", 0.4968, 0.3347, 0.0131], ["C", 0.6642, 0.6702, 0.0128], ["C", 0.8335, 0.0023, 0.0132], ["C", 0.6649, 0.1714, 0.0129], ["C", 0.8302, 0.5039, 0.0117], ["C", 0.0005, 0.8373, 0.0123], ["C", 0.998, 0.3357, 0.0139], ["Si", 0.1664, 0.6674, 0.0524], ["Si", 0.3327, 0.0004, 0.0518], ["Si", 0.1662, 0.167, 0.0527], ["Si", 0.3335, 0.5005, 0.0527], ["Si", 0.499, 0.8334, 0.0524], ["Si", 0.4994, 0.3332, 0.0524], ["Si", 0.6664, 0.6674, 0.0523], ["Si", 0.8337, 0.0002, 0.0524], ["Si", 0.6662, 0.1678, 0.0523], ["Si", 0.8326, 0.5007, 0.0519], ["Si", 0.0002, 0.8339, 0.052], ["Si", 0.9996, 0.3336, 0.0529], ["C", 0.1667, 0.5, 0.0656], ["C", 0.3333, 0.8333, 0.0656], ["C", 0.1667, 1.0, 0.0656], ["C", 0.3333, 0.3333, 0.0656], ["C", 0.5, 0.6667, 0.0656], ["C", 0.5, 0.1667, 0.0656], ["C", 0.6667, 0.5, 0.0656], ["C", 0.8333, 0.8333, 0.0656], ["C", 0.6667, 1.0, 0.0656], ["C", 0.8333, 0.3333, 0.0656], ["C", 0.0, 0.6667, 0.0656], ["C", 0.0, 0.1667, 0.0656], ["Si", 0.1667, 0.5, 0.1051], ["Si", 0.3333, 0.8333, 0.1051], ["Si", 0.1667, 1.0, 0.1051], ["Si", 0.3333, 0.3333, 0.1051], ["Si", 0.5, 0.6667, 0.1051], ["Si", 0.5, 0.1667, 0.1051], ["Si", 0.6667, 0.5, 0.1051], ["Si", 0.8333, 0.8333, 0.1051], ["Si", 0.6667, 1.0, 0.1051], ["Si", 0.8333, 0.3333, 0.1051], ["Si", 0.0, 0.6667, 0.1051], ["Si", 0.0, 0.1667, 0.1051], ["C", 0.1667, 0.6667, 0.1182], ["C", 0.3333, 0.0, 0.1182], ["C", 0.1667, 0.1667, 0.1182], ["C", 0.3333, 0.5, 0.1182], ["C", 0.5, 0.8333, 0.1182], ["C", 0.5, 0.3333, 0.1182], ["C", 0.6667, 0.6667, 0.1182], ["C", 0.8333, 0.0, 0.1182], ["C", 0.6667, 0.1667, 0.1182], ["C", 0.8333, 0.5, 0.1182], ["C", 0.0, 0.8333, 0.1182], ["C", 0.0, 0.3333, 0.1182], ["Si", 0.1667, 0.6667, 0.1576], ["Si", 0.3333, 0.0, 0.1576], ["Si", 0.1667, 0.1667, 0.1576], ["Si", 0.3333, 0.5, 0.1576], ["Si", 0.5, 0.8333, 0.1576], ["Si", 0.5, 0.3333, 0.1576], ["Si", 0.6667, 0.6667, 0.1576], ["Si", 0.8333, 0.0, 0.1576], ["Si", 0.6667, 0.1667, 0.1576], ["Si", 0.8333, 0.5, 0.1576], ["Si", 0.0, 0.8333, 0.1576], ["Si", 0.0, 0.3333, 0.1576], ["C", 1.0, 0.5, 0.1706], ["C", 0.1667, 0.8333, 0.1706], ["C", 0.0, 0.0, 0.1706], ["C", 0.1667, 0.3333, 0.1706], ["C", 0.3333, 0.6667, 0.1706], ["C", 0.3333, 0.1667, 0.1706], ["C", 0.5, 0.5, 0.1706], ["C", 0.6667, 0.8333, 0.1706], ["C", 0.5, 1.0, 0.1706], ["C", 0.6667, 0.3333, 0.1706], ["C", 0.8333, 0.6667, 0.1706], ["C", 0.8333, 0.1667, 0.1706], ["Si", 1.0, 0.5, 0.2101], ["Si", 0.1667, 0.8333, 0.2101], ["Si", 0.0, 0.0, 0.2101], ["Si", 0.1667, 0.3333, 0.2101], ["Si", 0.3333, 0.6667, 0.2101], ["Si", 0.3333, 0.1667, 0.2101], ["Si", 0.5, 0.5, 0.2101], ["Si", 0.6667, 0.8333, 0.2101], ["Si", 0.5, 1.0, 0.2101], ["Si", 0.6667, 0.3333, 0.2101], ["Si", 0.8333, 0.6667, 0.2101], ["Si", 0.8333, 0.1667, 0.2101], ["C", 0.1667, 0.6667, 0.2233], ["C", 0.3333, 0.0, 0.2233], ["C", 0.1667, 0.1667, 0.2233], ["C", 0.3333, 0.5, 0.2233], ["C", 0.5, 0.8333, 0.2233], ["C", 0.5, 0.3333, 0.2233], ["C", 0.6667, 0.6667, 0.2233], ["C", 0.8333, 0.0, 0.2233], ["C", 0.6667, 0.1667, 0.2233], ["C", 0.8333, 0.5, 0.2233], ["C", 0.0, 0.8333, 0.2233], ["C", 0.0, 0.3333, 0.2233], ["H", 0.1667, 0.6667, 0.2456], ["H", 0.3333, 0.0, 0.2456], ["H", 0.1667, 0.1667, 0.2456], ["H", 0.3333, 0.5, 0.2456], ["H", 0.5, 0.8333, 0.2456], ["H", 0.5, 0.3333, 0.2456], ["H", 0.6667, 0.6667, 0.2456], ["H", 0.8333, 0.0, 0.2456], ["H", 0.6667, 0.1667, 0.2456], ["H", 0.8333, 0.5, 0.2456], ["H", 0.0, 0.8333, 0.2456], ["H", 0.0, 0.3333, 0.2456], ["O", 0.4573, 0.3337, 0.7212], ["O", 0.6391, 0.3106, 0.6078], ["Ge", 0.5021, 0.2123, 0.7366], ["O", 0.6105, 0.4884, 0.8102], ["O", 0.0747, 0.3755, 0.6464], ["Ta", 0.6501, 0.6432, 0.8368], ["Ge", 0.5248, 0.8768, 0.8084], ["O", 0.2006, 0.3787, 0.8114], ["O", 0.1524, 0.6723, 0.6525], ["O", 0.3684, 0.0788, 0.6481], ["Ge", 0.1554, 0.4912, 0.9519], ["O", 0.8611, 0.626, 0.6663], ["O", 0.3929, 0.5339, 0.9008], ["O", 0.5961, 0.2946, 0.7675], ["Ge", 0.1362, 0.5407, 0.6286], ["Ta", 0.2959, 0.6392, 0.8921], ["Ge", 0.9838, 0.9382, 0.8396], ["Ge", 0.7766, 0.6574, 0.6948], ["O", 0.8244, 0.1636, 0.9668], ["O", 0.3376, 0.1669, 0.6028], ["O", 0.2979, 0.6372, 0.6077], ["O", 0.6608, 0.8548, 0.9664], ["O", 0.4014, 0.9159, 0.8262], ["O", 0.4896, 0.8021, 0.885], ["O", 0.8913, 0.5964, 0.7835], ["O", 0.4295, 0.8063, 0.777], ["Ge", 0.6708, 0.0136, 0.952], ["O", 0.1203, 0.5943, 0.8137], ["Ta", 0.1391, 0.9967, 0.7467], ["O", 0.8291, 0.5806, 0.7221], ["O", 0.6895, 0.0366, 0.8047], ["O", 0.1078, 0.7799, 0.7022], ["O", 0.1767, 0.8738, 0.6061], ["O", 0.123, 0.0473, 0.71], ["Ge", 0.0508, 0.7418, 0.6669], ["O", 0.0354, 0.0328, 0.6068], ["O", 0.6796, 0.5506, 0.9194], ["O", 0.6479, 0.3418, 0.9643], ["O", 0.955, 0.8364, 0.7518], ["O", 0.6692, 0.838, 0.6038], ["O", 0.8792, 0.1917, 0.7176], ["Ge", 0.0802, 0.672, 0.7868], ["O", 0.841, 0.8478, 0.6983], ["Ta", 0.6909, 0.9052, 0.889], ["Ge", 0.5657, 0.4168, 0.9431], ["Ge", 0.8394, 0.1257, 0.8288], ["O", 0.3126, 0.6458, 0.9658], ["O", 0.3587, 0.7952, 0.7172], ["O", 0.9843, 0.0041, 0.8737], ["O", 0.3387, 0.0522, 0.7444], ["Ge", 0.4289, 0.402, 0.8879], ["O", 0.7876, 0.8582, 0.9194], ["O", 0.5237, 0.5304, 0.6065], ["O", 0.3781, 0.1677, 0.8087], ["Ge", 0.1909, 0.0216, 0.6285], ["O", 0.444, 0.3077, 0.917], ["O", 0.4094, 0.5941, 0.7371], ["O", 0.876, 0.172, 0.6073], ["Ge", 0.4671, 0.7792, 0.7429], ["O", 0.6035, 0.1695, 0.7142], ["O", 0.1547, 0.951, 0.8395], ["O", 0.1124, 0.3729, 0.7541], ["O", 0.1443, 0.4997, 0.9168], ["Ge", 0.4867, 0.151, 0.6204], ["O", 0.165, 0.8258, 0.9644], ["Ge", 0.1654, 0.1215, 0.9419], ["Ge", 0.2015, 0.3218, 0.7779], ["O", 0.9534, 0.0555, 0.8183], ["O", 0.5912, 0.5857, 0.6982], ["O", 0.9079, 0.3091, 0.8195], ["O", 0.4979, 0.4984, 0.966], ["O", 0.0785, 0.5027, 0.7047], ["O", 0.1999, 0.012, 0.9199], ["O", 0.3174, 0.1868, 0.9655], ["Ge", 0.0904, 0.4269, 0.8322], ["O", 0.5127, 0.0072, 0.9657], ["O", 0.1616, 0.3416, 0.967], ["O", 0.995, 0.5057, 0.6053], ["O", 0.6511, 0.6141, 0.7578], ["O", 0.8291, 0.6897, 0.9656], ["O", 0.3865, 0.3809, 0.7719], ["Ge", 0.6742, 0.692, 0.6193], ["O", 0.2075, 0.5603, 0.8587], ["O", 0.2824, 0.2637, 0.8695], ["O", 0.0055, 0.4953, 0.9665], ["O", 0.1322, 0.6495, 0.754], ["Ge", 0.8196, 0.7209, 0.9296], ["O", 0.5495, 0.7341, 0.8219], ["Ge", 0.1056, 0.1374, 0.6811], ["O", 0.0758, 0.9093, 0.6557], ["Ge", 0.4975, 0.3324, 0.7925], ["O", 0.1099, 0.2096, 0.9178], ["O", 0.824, 0.6828, 0.606], ["O", 0.6803, 0.0339, 0.9168], ["Ge", 0.0536, 0.3422, 0.7193], ["O", 0.6864, 0.7491, 0.6533], ["O", 0.7038, 0.7571, 0.8696], ["Ge", 0.5177, 0.5154, 0.7318], ["Ge", 0.8288, 0.6499, 0.7553], ["O", 0.8544, 0.7613, 0.8283], ["O", 0.0179, 0.0182, 0.9651], ["O", 0.6631, 0.9844, 0.6809], ["Ge", 0.1712, 0.6769, 0.719], ["O", 0.6427, 0.9274, 0.7374], ["O", 0.9353, 0.0757, 0.6616], ["O", 0.1799, 0.3316, 0.6027], ["O", 0.7457, 0.0415, 0.8599], ["Ge", 0.2876, 0.9807, 0.8152], ["Ge", 0.7731, 0.9127, 0.6723], ["Ge", 0.6937, 0.0712, 0.7139], ["O", 0.5576, 0.4809, 0.8619], ["Ge", 0.1037, 0.1926, 0.8808], ["O", 0.5019, 0.0094, 0.6051], ["Ge", 0.0416, 0.216, 0.6266], ["Ge", 0.1521, 0.8342, 0.9277], ["O", 0.2553, 0.7817, 0.9087], ["O", 0.1728, 0.8735, 0.7863], ["O", 0.131, 0.1337, 0.7686], ["O", 0.0295, 0.2769, 0.8604], ["O", 0.9747, 0.7291, 0.9157], ["O", 0.1877, 0.1849, 0.6472], ["O", 0.1605, 0.3022, 0.6976]]}, "structure_after_r2scan": {"lattice_angstrom": [[9.228, 5.328, 0.0], [-9.228, 5.328, 0.0], [0.0, 0.0, 47.929]], "sites_fractional": [["Si", 0.0011, 0.5017, 0.5718], ["Si", 0.17, 0.8397, 0.5724], ["Si", 0.0053, 0.002, 0.5716], ["Si", 0.1732, 0.3345, 0.5688], ["Si", 0.3278, 0.6607, 0.5733], ["Si", 0.3335, 0.1673, 0.5682], ["Si", 0.5032, 0.5033, 0.5714], ["Si", 0.6685, 0.8354, 0.5708], ["Si", 0.5028, 0.9999, 0.5713], ["Si", 0.6644, 0.3296, 0.5732], ["Si", 0.834, 0.6688, 0.5718], ["Si", 0.846, 0.1689, 0.5736], ["C", 0.1673, 0.6701, 0.5594], ["C", 0.3368, 0.0012, 0.5576], ["C", 0.1673, 0.1655, 0.5567], ["C", 0.3376, 0.5026, 0.558], ["C", 0.4977, 0.8305, 0.5598], ["C", 0.5024, 0.3354, 0.5586], ["C", 0.6689, 0.6686, 0.5578], ["C", 0.8374, 0.0012, 0.5591], ["C", 0.674, 0.1676, 0.5601], ["C", 0.8315, 0.4987, 0.5603], ["C", 0.0016, 0.834, 0.5591], ["C", 0.0043, 0.3364, 0.5584], ["Si", 0.167, 0.6677, 0.5197], ["Si", 0.3336, 0.9994, 0.5188], ["Si", 0.1662, 0.1658, 0.5182], ["Si", 0.3345, 0.5011, 0.519], ["Si", 0.4987, 0.8322, 0.5197], ["Si", 0.5009, 0.3342, 0.5191], ["Si", 0.667, 0.6669, 0.5189], ["Si", 0.8343, 0.0004, 0.5194], ["Si", 0.6688, 0.1672, 0.5199], ["Si", 0.8324, 0.4992, 0.5198], ["Si", 0.0, 0.8334, 0.5194], ["Si", 0.0, 0.3336, 0.5192], ["C", 0.1667, 0.5, 0.5062], ["C", 0.3333, 0.8333, 0.5062], ["C", 0.1667, 1.0, 0.5062], ["C", 0.3333, 0.3333, 0.5062], ["C", 0.5, 0.6667, 0.5062], ["C", 0.5, 0.1667, 0.5062], ["C", 0.6667, 0.5, 0.5062], ["C", 0.8333, 0.8333, 0.5062], ["C", 0.6667, 1.0, 0.5062], ["C", 0.8333, 0.3333, 0.5062], ["C", 0.0, 0.6667, 0.5062], ["C", 0.0, 0.1667, 0.5062], ["Si", 0.1667, 0.5, 0.4667], ["Si", 0.3333, 0.8333, 0.4667], ["Si", 0.1667, 1.0, 0.4667], ["Si", 0.3333, 0.3333, 0.4667], ["Si", 0.5, 0.6667, 0.4667], ["Si", 0.5, 0.1667, 0.4667], ["Si", 0.6667, 0.5, 0.4667], ["Si", 0.8333, 0.8333, 0.4667], ["Si", 0.6667, 1.0, 0.4667], ["Si", 0.8333, 0.3333, 0.4667], ["Si", 0.0, 0.6667, 0.4667], ["Si", 0.0, 0.1667, 0.4667], ["C", 0.1667, 0.6667, 0.4535], ["C", 0.3333, 0.0, 0.4535], ["C", 0.1667, 0.1667, 0.4535], ["C", 0.3333, 0.5, 0.4535], ["C", 0.5, 0.8333, 0.4535], ["C", 0.5, 0.3333, 0.4535], ["C", 0.6667, 0.6667, 0.4535], ["C", 0.8333, 0.0, 0.4535], ["C", 0.6667, 0.1667, 0.4535], ["C", 0.8333, 0.5, 0.4535], ["C", 0.0, 0.8333, 0.4535], ["C", 0.0, 0.3333, 0.4535], ["Si", 0.1667, 0.6667, 0.4142], ["Si", 0.3333, 0.0, 0.4142], ["Si", 0.1667, 0.1667, 0.4142], ["Si", 0.3333, 0.5, 0.4142], ["Si", 0.5, 0.8333, 0.4142], ["Si", 0.5, 0.3333, 0.4142], ["Si", 0.6667, 0.6667, 0.4142], ["Si", 0.8333, 0.0, 0.4142], ["Si", 0.6667, 0.1667, 0.4142], ["Si", 0.8333, 0.5, 0.4142], ["Si", 0.0, 0.8333, 0.4142], ["Si", 0.0, 0.3333, 0.4142], ["C", 1.0, 0.5, 0.4011], ["C", 0.1667, 0.8333, 0.4011], ["C", 0.0, 0.0, 0.4011], ["C", 0.1667, 0.3333, 0.4011], ["C", 0.3333, 0.6667, 0.4011], ["C", 0.3333, 0.1667, 0.4011], ["C", 0.5, 0.5, 0.4011], ["C", 0.6667, 0.8333, 0.4011], ["C", 0.5, 1.0, 0.4011], ["C", 0.6667, 0.3333, 0.4011], ["C", 0.8333, 0.6667, 0.4011], ["C", 0.8333, 0.1667, 0.4011], ["Si", 1.0, 0.5, 0.3616], ["Si", 0.1667, 0.8333, 0.3616], ["Si", 0.0, 0.0, 0.3616], ["Si", 0.1667, 0.3333, 0.3616], ["Si", 0.3333, 0.6667, 0.3616], ["Si", 0.3333, 0.1667, 0.3616], ["Si", 0.5, 0.5, 0.3616], ["Si", 0.6667, 0.8333, 0.3616], ["Si", 0.5, 1.0, 0.3616], ["Si", 0.6667, 0.3333, 0.3616], ["Si", 0.8333, 0.6667, 0.3616], ["Si", 0.8333, 0.1667, 0.3616], ["C", 0.1667, 0.6667, 0.3485], ["C", 0.3333, 0.0, 0.3485], ["C", 0.1667, 0.1667, 0.3485], ["C", 0.3333, 0.5, 0.3485], ["C", 0.5, 0.8333, 0.3485], ["C", 0.5, 0.3333, 0.3485], ["C", 0.6667, 0.6667, 0.3485], ["C", 0.8333, 0.0, 0.3485], ["C", 0.6667, 0.1667, 0.3485], ["C", 0.8333, 0.5, 0.3485], ["C", 0.0, 0.8333, 0.3485], ["C", 0.0, 0.3333, 0.3485], ["H", 0.1667, 0.6667, 0.3262], ["H", 0.3333, 0.0, 0.3262], ["H", 0.1667, 0.1667, 0.3262], ["H", 0.3333, 0.5, 0.3262], ["H", 0.5, 0.8333, 0.3262], ["H", 0.5, 0.3333, 0.3262], ["H", 0.6667, 0.6667, 0.3262], ["H", 0.8333, 0.0, 0.3262], ["H", 0.6667, 0.1667, 0.3262], ["H", 0.8333, 0.5, 0.3262], ["H", 0.0, 0.8333, 0.3262], ["H", 0.0, 0.3333, 0.3262], ["Si", 0.9965, 0.4979, 0.0007], ["Si", 0.1637, 0.8278, 0.9988], ["Si", 0.0011, 0.9995, 0.9997], ["Si", 0.164, 0.3306, 0.0019], ["Si", 0.3291, 0.6622, 0.0002], ["Si", 0.3282, 0.1663, 0.0005], ["Si", 0.497, 0.4972, 0.0004], ["Si", 0.6636, 0.8332, 0.0005], ["Si", 0.4979, 0.9992, 0.9999], ["Si", 0.6612, 0.3311, 0.9997], ["Si", 0.831, 0.669, 0.9998], ["Si", 0.8318, 0.1657, 0.0007], ["C", 0.1641, 0.6645, 0.0134], ["C", 0.3301, 0.9982, 0.0118], ["C", 0.1636, 0.165, 0.014], ["C", 0.3321, 0.4982, 0.0137], ["C", 0.4953, 0.8309, 0.013], ["C", 0.4965, 0.3309, 0.0135], ["C", 0.6635, 0.6661, 0.0129], ["C", 0.8335, 0.9988, 0.013], ["C", 0.6646, 0.1666, 0.0131], ["C", 0.8298, 0.4995, 0.0121], ["C", 0.9997, 0.8323, 0.0126], ["C", 0.997, 0.3317, 0.0138], ["Si", 0.1663, 0.6666, 0.0525], ["Si", 0.3327, 0.9994, 0.0519], ["Si", 0.1659, 0.1662, 0.0529], ["Si", 0.3335, 0.4999, 0.0527], ["Si", 0.4987, 0.8325, 0.0524], ["Si", 0.4993, 0.3327, 0.0526], ["Si", 0.666, 0.6667, 0.0523], ["Si", 0.8338, 0.9997, 0.0524], ["Si", 0.6662, 0.1669, 0.0524], ["Si", 0.8327, 0.4999, 0.0521], ["Si", 0.0001, 0.8331, 0.0521], ["Si", 0.9991, 0.3328, 0.0528], ["C", 0.1667, 0.5, 0.0656], ["C", 0.3333, 0.8333, 0.0656], ["C", 0.1667, 1.0, 0.0656], ["C", 0.3333, 0.3333, 0.0656], ["C", 0.5, 0.6667, 0.0656], ["C", 0.5, 0.1667, 0.0656], ["C", 0.6667, 0.5, 0.0656], ["C", 0.8333, 0.8333, 0.0656], ["C", 0.6667, 1.0, 0.0656], ["C", 0.8333, 0.3333, 0.0656], ["C", 0.0, 0.6667, 0.0656], ["C", 0.0, 0.1667, 0.0656], ["Si", 0.1667, 0.5, 0.1051], ["Si", 0.3333, 0.8333, 0.1051], ["Si", 0.1667, 1.0, 0.1051], ["Si", 0.3333, 0.3333, 0.1051], ["Si", 0.5, 0.6667, 0.1051], ["Si", 0.5, 0.1667, 0.1051], ["Si", 0.6667, 0.5, 0.1051], ["Si", 0.8333, 0.8333, 0.1051], ["Si", 0.6667, 1.0, 0.1051], ["Si", 0.8333, 0.3333, 0.1051], ["Si", 0.0, 0.6667, 0.1051], ["Si", 0.0, 0.1667, 0.1051], ["C", 0.1667, 0.6667, 0.1182], ["C", 0.3333, 0.0, 0.1182], ["C", 0.1667, 0.1667, 0.1182], ["C", 0.3333, 0.5, 0.1182], ["C", 0.5, 0.8333, 0.1182], ["C", 0.5, 0.3333, 0.1182], ["C", 0.6667, 0.6667, 0.1182], ["C", 0.8333, 0.0, 0.1182], ["C", 0.6667, 0.1667, 0.1182], ["C", 0.8333, 0.5, 0.1182], ["C", 0.0, 0.8333, 0.1182], ["C", 0.0, 0.3333, 0.1182], ["Si", 0.1667, 0.6667, 0.1576], ["Si", 0.3333, 0.0, 0.1576], ["Si", 0.1667, 0.1667, 0.1576], ["Si", 0.3333, 0.5, 0.1576], ["Si", 0.5, 0.8333, 0.1576], ["Si", 0.5, 0.3333, 0.1576], ["Si", 0.6667, 0.6667, 0.1576], ["Si", 0.8333, 0.0, 0.1576], ["Si", 0.6667, 0.1667, 0.1576], ["Si", 0.8333, 0.5, 0.1576], ["Si", 0.0, 0.8333, 0.1576], ["Si", 0.0, 0.3333, 0.1576], ["C", 1.0, 0.5, 0.1706], ["C", 0.1667, 0.8333, 0.1706], ["C", 0.0, 0.0, 0.1706], ["C", 0.1667, 0.3333, 0.1706], ["C", 0.3333, 0.6667, 0.1706], ["C", 0.3333, 0.1667, 0.1706], ["C", 0.5, 0.5, 0.1706], ["C", 0.6667, 0.8333, 0.1706], ["C", 0.5, 1.0, 0.1706], ["C", 0.6667, 0.3333, 0.1706], ["C", 0.8333, 0.6667, 0.1706], ["C", 0.8333, 0.1667, 0.1706], ["Si", 1.0, 0.5, 0.2101], ["Si", 0.1667, 0.8333, 0.2101], ["Si", 0.0, 0.0, 0.2101], ["Si", 0.1667, 0.3333, 0.2101], ["Si", 0.3333, 0.6667, 0.2101], ["Si", 0.3333, 0.1667, 0.2101], ["Si", 0.5, 0.5, 0.2101], ["Si", 0.6667, 0.8333, 0.2101], ["Si", 0.5, 1.0, 0.2101], ["Si", 0.6667, 0.3333, 0.2101], ["Si", 0.8333, 0.6667, 0.2101], ["Si", 0.8333, 0.1667, 0.2101], ["C", 0.1667, 0.6667, 0.2233], ["C", 0.3333, 0.0, 0.2233], ["C", 0.1667, 0.1667, 0.2233], ["C", 0.3333, 0.5, 0.2233], ["C", 0.5, 0.8333, 0.2233], ["C", 0.5, 0.3333, 0.2233], ["C", 0.6667, 0.6667, 0.2233], ["C", 0.8333, 0.0, 0.2233], ["C", 0.6667, 0.1667, 0.2233], ["C", 0.8333, 0.5, 0.2233], ["C", 0.0, 0.8333, 0.2233], ["C", 0.0, 0.3333, 0.2233], ["H", 0.1667, 0.6667, 0.2456], ["H", 0.3333, 0.0, 0.2456], ["H", 0.1667, 0.1667, 0.2456], ["H", 0.3333, 0.5, 0.2456], ["H", 0.5, 0.8333, 0.2456], ["H", 0.5, 0.3333, 0.2456], ["H", 0.6667, 0.6667, 0.2456], ["H", 0.8333, 0.0, 0.2456], ["H", 0.6667, 0.1667, 0.2456], ["H", 0.8333, 0.5, 0.2456], ["H", 0.0, 0.8333, 0.2456], ["H", 0.0, 0.3333, 0.2456], ["O", 0.4297, 0.2624, 0.724], ["O", 0.6366, 0.3079, 0.608], ["Ge", 0.4821, 0.1481, 0.7401], ["O", 0.6, 0.4336, 0.8128], ["O", 0.0807, 0.3683, 0.6461], ["Ta", 0.6504, 0.5923, 0.8405], ["Ge", 0.5097, 0.805, 0.8091], ["O", 0.1876, 0.3123, 0.8143], ["O", 0.1702, 0.6642, 0.6531], ["O", 0.3648, 0.0752, 0.6479], ["Ge", 0.1538, 0.4816, 0.9532], ["O", 0.8786, 0.6009, 0.6658], ["O", 0.3794, 0.495, 0.895], ["O", 0.5792, 0.2332, 0.7703], ["Ge", 0.1433, 0.5338, 0.628], ["Ta", 0.2788, 0.6008, 0.8912], ["Ge", 0.9824, 0.8852, 0.8435], ["Ge", 0.7809, 0.5978, 0.6952], ["O", 0.8215, 0.1567, 0.9664], ["O", 0.3339, 0.1612, 0.6029], ["O", 0.3027, 0.6332, 0.6072], ["O", 0.6608, 0.8483, 0.9666], ["O", 0.391, 0.8502, 0.8269], ["O", 0.4743, 0.768, 0.8866], ["O", 0.8768, 0.5421, 0.7866], ["O", 0.4106, 0.7182, 0.7787], ["Ge", 0.6685, 0.0052, 0.9521], ["O", 0.1111, 0.5188, 0.8103], ["Ta", 0.1205, 0.9429, 0.7471], ["O", 0.8404, 0.5291, 0.7227], ["O", 0.674, 0.9653, 0.8038], ["O", 0.1134, 0.7475, 0.7035], ["O", 0.1732, 0.8643, 0.6064], ["O", 0.1057, 0.9988, 0.7112], ["Ge", 0.0653, 0.7284, 0.6679], ["O", 0.0344, 0.0249, 0.6064], ["O", 0.6762, 0.5265, 0.9206], ["O", 0.6461, 0.3289, 0.9654], ["O", 0.9407, 0.7804, 0.7539], ["O", 0.6695, 0.8297, 0.6049], ["O", 0.8668, 0.1415, 0.724], ["Ge", 0.0669, 0.6166, 0.7891], ["O", 0.8155, 0.7769, 0.702], ["Ta", 0.6743, 0.8693, 0.8905], ["Ge", 0.5593, 0.3987, 0.9448], ["Ge", 0.8224, 0.0585, 0.8274], ["O", 0.3107, 0.6386, 0.9659], ["O", 0.3476, 0.7359, 0.7204], ["O", 0.9856, 0.9626, 0.8761], ["O", 0.3173, 0.9888, 0.7474], ["Ge", 0.4229, 0.3606, 0.8882], ["O", 0.7774, 0.829, 0.9194], ["O", 0.519, 0.52, 0.6058], ["O", 0.3718, 0.1092, 0.8119], ["Ge", 0.1866, 0.0111, 0.6279], ["O", 0.4363, 0.2833, 0.9195], ["O", 0.416, 0.5393, 0.7327], ["O", 0.8824, 0.1698, 0.6075], ["Ge", 0.4597, 0.7141, 0.7442], ["O", 0.5866, 0.1074, 0.7182], ["O", 0.1534, 0.8979, 0.8437], ["O", 0.1174, 0.3329, 0.7556], ["O", 0.1431, 0.4695, 0.9178], ["Ge", 0.484, 0.1488, 0.6204], ["O", 0.1639, 0.8152, 0.9649], ["Ge", 0.1699, 0.1009, 0.9429], ["Ge", 0.1915, 0.2665, 0.78], ["O", 0.9393, 0.9874, 0.8202], ["O", 0.5941, 0.4927, 0.6952], ["O", 0.8983, 0.2425, 0.8193], ["O", 0.496, 0.4892, 0.9662], ["O", 0.0667, 0.4529, 0.7069], ["O", 0.2051, 0.9916, 0.9207], ["O", 0.3194, 0.1779, 0.9663], ["Ge", 0.0772, 0.3656, 0.8338], ["O", 0.512, 0.0009, 0.9656], ["O", 0.1596, 0.3326, 0.9675], ["O", 0.9995, 0.5035, 0.6058], ["O", 0.6437, 0.5428, 0.756], ["O", 0.8281, 0.6785, 0.9662], ["O", 0.3745, 0.3219, 0.775], ["Ge", 0.6684, 0.678, 0.6191], ["O", 0.1797, 0.5174, 0.8588], ["O", 0.2824, 0.2166, 0.8698], ["O", 0.0051, 0.4909, 0.9664], ["O", 0.0976, 0.6096, 0.7537], ["Ge", 0.8155, 0.6968, 0.9304], ["O", 0.5411, 0.6702, 0.8232], ["Ge", 0.0824, 0.0842, 0.6816], ["O", 0.0857, 0.8974, 0.6576], ["Ge", 0.4857, 0.277, 0.7957], ["O", 0.1144, 0.1852, 0.9181], ["O", 0.822, 0.6759, 0.6062], ["O", 0.6732, 0.0087, 0.9166], ["Ge", 0.0427, 0.2927, 0.722], ["O", 0.6673, 0.7048, 0.6544], ["O", 0.682, 0.7137, 0.871], ["Ge", 0.5158, 0.4512, 0.7291], ["Ge", 0.8259, 0.5903, 0.756], ["O", 0.8567, 0.7027, 0.8347], ["O", 0.0194, 0.0059, 0.9654], ["O", 0.6432, 0.9209, 0.6871], ["Ge", 0.1593, 0.6286, 0.7203], ["O", 0.6319, 0.8716, 0.7424], ["O", 0.9085, 0.016, 0.6668], ["O", 0.1897, 0.3309, 0.6023], ["O", 0.7366, 0.9964, 0.8597], ["Ge", 0.2799, 0.9226, 0.8182], ["Ge", 0.7544, 0.8533, 0.6769], ["Ge", 0.6834, 0.0161, 0.719], ["O", 0.5686, 0.4318, 0.8654], ["Ge", 0.1052, 0.1515, 0.882], ["O", 0.5004, 0.0077, 0.6055], ["Ge", 0.051, 0.215, 0.625], ["Ge", 0.1499, 0.8115, 0.9282], ["O", 0.2411, 0.7465, 0.9086], ["O", 0.159, 0.8139, 0.7907], ["O", 0.1133, 0.0789, 0.7695], ["O", 0.0288, 0.2359, 0.863], ["O", 0.9715, 0.7105, 0.9162], ["O", 0.1643, 0.1596, 0.6477], ["O", 0.1391, 0.2494, 0.6983]]}, "definitions": "The barrier for holes is the channel's valence edge less the insulator's, and that for electrons is the insulator's conduction edge less the channel's. By our own rule, the glass's valence edge passes over one filled level for every 20 anions, which in oxides usually puts it 0.2 to 0.7 eV under the highest, and with nitrogen can put it further. Its conduction edge passes over up to as many empty levels that are spread over fewer than ten atoms.", "run_times": ["r²SCAN and HSE06 on the channel's crystal (8 atoms): 8 s on 16 vCPUs (Intel Xeon).", "melt, quench and vibrations of the glass with PET-MAD, 6 runs (113 atoms): 2,566 to 3,112 s each on 4 vCPUs (AMD EPYC).", "r²SCAN relaxation of the glass in the DFT code, 6 runs (113 atoms): 136 to 574 s each on 16 vCPUs (AMD EPYC, Intel Xeon).", "levels of the glass in the DFT code, once with HSE06 and twice with dielectric-dependent PBE0, 6 runs (113 atoms): 417 to 1,131 s each on 16 vCPUs (AMD EPYC, Intel Xeon).", "melt and quench of the insulator on the channel with PET-MAD, 10 runs (290 atoms): 890 to 2,941 s each on 16 vCPUs (AMD EPYC, Intel Xeon).", "r²SCAN relaxation of the stack in the DFT code, 10 runs (386 atoms): 218 to 754 s each on 16 vCPUs (AMD EPYC, Intel Xeon)."]}